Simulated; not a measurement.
{"formula": "Rb2C2O4", "space_group": "Pbam", "property": "Seebeck coefficient against doping and temperature", "of": {"carriers": "holes"}, "method": {"name": "Boltzmann equation at a constant relaxation time, on r²SCAN's bands with spin–orbit coupling", "program": "The DFT code and BoltzTraP2 26.3.1", "known_error": "In our only tests with gaps over 1 eV in r²SCAN, on three oxides and TiCoSb, whose gaps reach 2.2 eV, it fell short of all 14 measured coefficients, typically by a third. Our checks add no k-points between the lines that a note describes, so a value can occasionally be off by several times what they show, above all where many bands cross near an edge, as in a supercell."}, "notes": ["Each mass is that of one parabolic band with as many holes and the same conductivity or Seebeck coefficient.", "The values without an axis are for grains of all orientations side by side.", "While one sign of carrier conducts, the coefficient depends on how the relaxation time changes with energy, and not on its length. The second set of values has scattering in proportion to the density of states, which in doped crystals missed measurements by more, nearly always falling short, and sometimes had the wrong sign.", "Doping only moves the Fermi level in the static crystal's bands, which is crude at 10²¹ per cm³. Phonon drag and polarons are left out, and whether the crystal can be so doped or so heated isn't calculated.", "The remaining notes are on the crystal's structure and ground state.", "The gap in r²SCAN is typically 20 to 30% too narrow, by our tests."], "caution": "Some of these results are doubtful; see the notes after them.", "structure": {"cell": {"a": 6.307, "b": 11.304, "c": 3.601}, "sites": [["Rb", "4g", 0.0957, 0.1514, 0], ["C", "4h", 0.0682, 0.4411, 0.5], ["O", "4h", 0.0325, 0.6549, 0.5], ["O", "4h", 0.2338, 0.9524, 0.5]], "relaxed_in": "r²SCAN", "starting_structure": "a calculated one from the Materials Project"}, "values": {"net_doping_per_cm3": [1e+18, 1e+19, 1e+20, 1e+21], "seebeck_coefficient_microvolt_per_K": {"300 K": [751, 553, 356, 166], "600 K": [815, 617, 419, 221], "900 K": [844, 645, 447, 247]}, "seebeck_coefficient_with_scattering_by_density_of_states_microvolt_per_K": {"300 K": [696, 498, 302, 119], "600 K": [775, 577, 379, 182], "900 K": [813, 614, 416, 217]}, "seebeck_coefficient_by_axis_microvolt_per_K": {"a": {"300 K": [777, 579, 381, 191], "600 K": [836, 638, 439, 241], "900 K": [860, 662, 463, 264]}, "b": {"300 K": [738, 540, 342, 154], "600 K": [805, 606, 408, 210], "900 K": [834, 636, 437, 238]}, "c": {"300 K": [779, 580, 382, 183], "600 K": [826, 627, 429, 229], "900 K": [852, 653, 454, 255]}}, "conductivity_over_relaxation_time_1e18_per_ohm_m_s": {"300 K": [0.0045, 0.045, 0.45, 4.0], "600 K": [0.0027, 0.027, 0.27, 2.4], "900 K": [0.0017, 0.017, 0.17, 1.6]}, "conductivity_over_relaxation_time_by_axis_1e18_per_ohm_m_s": {"a": {"300 K": [0.0026, 0.026, 0.26, 2.6], "600 K": [0.0019, 0.019, 0.19, 1.8], "900 K": [0.0013, 0.013, 0.13, 1.3]}, "b": {"300 K": [0.009, 0.09, 0.89, 7.6], "600 K": [0.0049, 0.049, 0.48, 4.4], "900 K": [0.003, 0.03, 0.3, 2.8]}, "c": {"300 K": [0.0019, 0.019, 0.19, 1.9], "600 K": [0.0013, 0.013, 0.13, 1.2], "900 K": [0.00086, 0.0086, 0.085, 0.81]}}, "fermi_level_below_the_valence_band_top_eV": {"300 K": [-0.17, -0.11, -0.05, 0.02], "600 K": [-0.4, -0.28, -0.16, -0.03], "900 K": [-0.65, -0.47, -0.29, -0.11]}, "conductivity_mass_in_electron_masses": {"300 K": [6.2, 6.2, 6.3, 7.0], "600 K": [11, 11, 11, 12], "900 K": [16, 16, 16, 17]}, "seebeck_mass_in_electron_masses": {"300 K": [7.4, 7.4, 7.3, 7.1], "600 K": [6.0, 6.0, 6.0, 5.7], "900 K": [5.0, 5.0, 5.0, 4.8]}, "highest_power_factor_over_relaxation_time_1e10_W_per_m_K2_s": {"300 K": 11, "600 K": 12, "900 K": 9.9}, "doping_at_that_power_factor_per_cm3": {"300 K": 9e+20, "600 K": 1e+21, "900 K": 1e+21}, "seebeck_coefficient_at_that_power_factor_microvolt_per_K": {"300 K": 172, "600 K": 221, "900 K": 247}, "gap_of_these_bands_eV": 3.41}, "ground_state": {"method": "r²SCAN", "program": "dft", "energy_above_hull_meV_per_atom": 29, "magnetic_order": "none"}, "notes_on_the_results": {"notes": ["The holes are so heavy that they may hop rather than move in bands, which the calculation assumes.", "The bands have a gap of 3.41 eV, against a gap of 3.41 eV without spin–orbit coupling.", "Within 0.3 eV of their top, the valence bands have maxima at the zone-boundary point k = (0, 0, 0.5) (one valley), at the zone-boundary point k = (0.5, 0.5, 0.5) (one valley, 0.04 eV lower), at the zone-boundary point k = (0.5, 0.5, 0) (one valley, shared by 2 bands, 0.12 eV lower), at a point near k = (0.5, 0, 0.24) (2 valleys, 0.18 eV lower) and further off at other points. Here k is in the reciprocal axes of the conventional cell. Valleys with a barrier of under 15 meV between them count as one. Where two bands cross, the interpolation can make the crossing look like a valley.", "The sums count the calculated bands' states within 1.2 eV of the band edges, with BoltzTraP2's limit on the Fermi function's argument (fd._FD_XMAX) set to 60. For the second set, our script finds the mean squared velocity at each energy in bins of 0.005 meV, on up to eight randomly shifted k-meshes.", "BoltzTraP2 interpolated the bands from 231 k-points that symmetry leaves distinct, and misses further points near the edges by about 1 meV. The crystal's lattice planes lie up to 11.3 Å apart, so each k-point near a band edge was put on a line of 12 across the zone, at right angles to those planes. As a check, the sums were repeated with lines of half as many, and with a Fourier series that is smoother from one line to the next, each time with other random shifts. That changes the given tables of Seebeck coefficients and conductivities by 5% or less, with a coefficient's size taken as at least 86 μV/K and at most 500.", "The highest power factor is sought among the dopings of 10¹⁷ to 10²¹ per cm³ that give the coefficient the carriers' own sign, and leave the Fermi level within 0.5 eV of the gap. At 600 and 900 K it is still rising at one of those limits."]}, "run_times": {"this_property": ["r²SCAN+SOC single point with band energies, 2 runs (16 atoms, 36 k-points): 9 s (bands at 36 k-points) and 28 s (bands at 72 k-points) on 16 vCPUs.", "r²SCAN+SOC single point with band energies (16 atoms, 36 k-points, bands at 157 k-points): 81 s on 16 vCPUs (Intel Xeon).", "BoltzTraP2, band interpolation and Boltzmann transport, 3 runs (16 atoms, 8 bands): from 17 s (123 irreducible k-points) to 21 s (231 irreducible k-points) on 4 vCPUs (AMD EPYC), summing to 58 s.", "BoltzTraP2, band interpolation and search for valleys (16 atoms, 8 bands, 80 irreducible k-points): 3 s on 4 vCPUs (AMD EPYC).", "Together these used 36 vCPU-minutes."]}}